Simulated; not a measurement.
{"formula": "BaZrBi2", "space_group": "R-3m", "property": "relaxed structure and formation energy", "method": {"name": "r²SCAN+rVV10", "program": "dft"}, "notes": ["A learned potential took the relaxation's first steps, and DFT finished it. No distortion of lower symmetry was looked for, except any that an order of spins or orbitals brings, so the crystal may be unstable against one.", "The values with spin–orbit coupling rest on a further run, with no atom moved. All the others leave it out.", "The hull is built from a list of measured and predicted phases of these elements, in the same method. Most of those were relaxed by a learned potential and then loosely by DFT, which in a few left the potential's cell as it was.", "In our tests the cohesive energies of 22 transition metals missed by 0.4 eV per atom on average, and a compound carries its elements' errors in proportion.", "Without spin–orbit coupling, which lowers free atoms of Tl, Pb, Bi and Po, the cohesive energy is too high.", "The states at the Fermi level are averaged over about 0.1 eV.", "Our list of phases has no other structure of this formula, so none was compared."], "values": {"formation_energy_eV_per_atom": -0.786, "energy_above_hull_meV_per_atom": 22, "cohesive_energy_eV_per_atom": 4.11, "band_gap_eV": 0.0, "states_at_fermi_level_per_eV_per_atom": 0.2, "unenhanced_sommerfeld_coefficient_mJ_per_K2_per_mol_of_atoms": 0.47, "density_g_per_cm3": 7.91, "volume_Å3_per_atom": 33.95, "magnetic_order": "none", "formation_energy_with_spin_orbit_eV_per_atom": -0.778, "band_gap_with_spin_orbit_eV": 0.0, "states_at_fermi_level_with_spin_orbit_per_eV_per_atom": 0.25, "dimensions_of_bonding": 3, "is_polar": false, "nearest_neighbours_Å": {"Zr–Bi": 3.04, "Ba–Bi": 3.48}, "neighbours": {"Ba": "6 Bi at 3.48 Å [octahedron, angles 79 to 101°]", "Zr": "6 Bi at 3.04 Å [octahedron, angles 86 to 94°]", "Bi": "3 Zr at 3.04 Å and 3 Ba at 3.48 Å"}, "lowest_mixture_of_other_formulas": [{"formula": "ZrBi", "space_group": "Cmcm", "share_of_atoms": 0.5, "formation_energy_eV_per_atom": -0.51, "structure_is_from": "the Materials Project"}, {"formula": "Ba11Bi10", "space_group": "Immm", "share_of_atoms": 0.404, "formation_energy_eV_per_atom": -1.142, "structure_is_by_analogy": true}, {"formula": "Ba2Bi3", "space_group": "Immm", "share_of_atoms": 0.096, "formation_energy_eV_per_atom": -0.952, "structure_is_from": "the Materials Project"}], "energy_above_that_mixture_meV_per_atom": 22}, "structure": {"cell": {"a": 4.436, "c": 23.899}, "sites": [["Ba", "3a", 0, 0, 0], ["Zr", "3b", 0, 0, 0.5], ["Bi", "6c", 0, 0, 0.235]], "relaxed_in": "r²SCAN+rVV10", "before_relaxation": {"source": "a calculated one from the Alexandria database", "space_group": "R-3m", "cell": {"a": 4.474, "c": 24.17}, "sites": [["Ba", "3a", 0, 0, 0], ["Zr", "3b", 0, 0, 0.5], ["Bi", "6c", 0, 0, 0.2346]]}}, "notes_on_the_results": {"notes": ["The formation energy is relative to bcc Ba, ω-Zr (lower in r²SCAN+rVV10 than its usual form) and rhombohedral Bi.", "No moments survive from a start with parallel spins.", "Its electrons could fill whole bands, but these overlap the next by at least 0.90 eV."], "on_the_method": {"known_error": "On compounds with a large volume per atom in our tests, it missed measured formation enthalpies by 0.06 eV per atom and volumes by 1.7% on average. Its competing phases and elements may have used any of our builds. Put on one zero, their energies agreed within 0.13 meV per atom in nine of ten, but about one magnetic run in fifty ended in another state."}}, "run_times": {"relaxation_and_ground_state": ["The learned potential PET-MAD, first guess at the structure, which DFT may not use (4 atoms): 12 s on 4 vCPUs (AMD EPYC).", "r²SCAN+rVV10 single point, 3 runs (4 atoms): from 6 s (256 k-points, light settings) to 9 s (256 k-points, spin-polarised, light settings) on 4 vCPUs (AMD EPYC), summing to 22 s.", "r²SCAN+rVV10 relaxation (4 atoms, 338 k-points, 4 steps): 16 s on 4 vCPUs (AMD EPYC).", "r²SCAN+rVV10 relaxation (4 atoms, 1,728 k-points, 4 steps): 15 s on 16 vCPUs (AMD EPYC).", "r²SCAN+rVV10 single point with band energies (4 atoms, 392 k-points, bands at 180 k-points): 14 s on 4 vCPUs (AMD EPYC).", "r²SCAN+rVV10 single point with density of states (4 atoms, 1,323 k-points): 12 s on 16 vCPUs (AMD EPYC).", "r²SCAN+rVV10+SOC single point with density of states (4 atoms, 1,323 k-points): 17 s on 16 vCPUs (AMD EPYC).", "Together these used 16 vCPU-minutes."]}}